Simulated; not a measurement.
{"formula": "Sc4GeAsSe2", "space_group": "P2/m", "property": "optical response and colour of a metal", "method": {"name": "r²SCAN", "program": "dft", "known_error": "In our tests on 21 metals, its reflectance near 633 nm missed the measured one by 4 percentage points in the median, but by 19 to 28 in copper, TiN and AuAl₂, and in an earlier test by 38 in VN."}, "notes": ["The spectrum is that of independent particles, without local fields or spin–orbit coupling. The free electrons' damping isn't calculated, but taken as 0.1 eV. The transitions between bands are smeared by 0.1 eV, and their lifetimes, which would smooth peaks and dips, are left out.", "A reflectance is a flat surface's at normal incidence, and the colour is that of its mirror reflection in daylight. They and ε are means over polarisations. The film is free-standing and has that mean ε, and the sunlight is AM1.5G. The sphere is far smaller than the wavelength, and a value for a range is a mean over photon energy.", "The lowest plasmon is taken as the first energy at which ε₁ rises through zero with an ε₂ under 2, or under 5 if that zero is sharp. The strongest peak of energy loss can lie far higher. Over 8 eV ε₁ often grazes zero, so the plasmon can be many eV wide, and another zero could have counted. Its energy hasn't been tested against measurement."], "structure": {"cell": {"a": 6.704, "b": 3.875, "c": 6.75, "beta": 109.31}, "sites": [["Sc", "2m", 0.2519, 0, 0.7647], ["Sc", "2n", 0.2428, 0.5, 0.2362], ["Ge", "1a", 0, 0, 0], ["As", "1e", 0.5, 0.5, 0], ["Se", "1f", 0, 0.5, 0.5], ["Se", "1g", 0.5, 0, 0.5]], "relaxed_in": "r²SCAN", "starting_structure": "a calculated one from the Alexandria database"}, "values": {"unscreened_plasma_energy_of_free_electrons_eV": 3.71, "least_unscreened_plasma_energy_over_polarisations_eV": 3.58, "polarisation_of_plasmon_and_onset": "none, as they are those of the mean ε", "lowest_plasmon_eV": 17.73, "interband_onset_eV": null, "reflectance_percent": {"450 nm": 35, "550 nm": 39, "633 nm": 40, "650 nm": 40}, "permittivity_at_633_nm": {"ε1": 6.9, "ε2": 12}, "interband_ε2": {"0.5 eV": 1.7, "0.75 eV": 1.6, "1 eV": 3.8, "1.25 eV": 7.5, "1.5 eV": 9.2, "2 eV": 12, "3 eV": 9.4, "5 eV": 8.6}, "colour_CIELAB": {"L*": 68, "a*": 1, "b*": 5, "C*": 5}, "sunlight_absorbed_by_an_opaque_piece_percent": 60, "daylight_through_a_10_nm_film_percent": 38, "width_of_hyperbolic_range_eV": 0.0, "absorption_of_a_small_sphere_in_water_um2_per_um3": {"400 to 700 nm": 15, "700 to 1350 nm": 6.4}, "mean_interband_ε2_from_800_to_2500_nm": 4.7}, "ground_state": {"method": "r²SCAN", "program": "dft", "energy_above_hull_meV_per_atom": 0, "magnetic_order": "none"}, "notes_on_the_results": {"notes": ["The free electrons' plasma energy is 3.71 eV (3.8 along b, 3.8 along a and 3.6 perpendicular to the ab plane). The mean ε₁ first rises through zero at 0.90 eV, but with an ε₂ of 4.9 that is too damped to count as a plasmon. With such a loss a zero counts only if its width is under a fifth of its energy, and this one's width is 0.24 eV, which depends on the assumed damping. The lowest zero that is sharp, or has little loss, is the plasmon at 17.73 eV.", "Up to 8 eV, the mean ε₂ of the transitions between bands has a local peak of 12 at 2.0 eV. It is already over 1 at 0.3 eV, the lowest energy that is looked at, so no onset is given. A clear window, in which it stays under 1 just above the plasmon, is looked for only where the plasmon lies under 5 eV.", "At 633 nm, depending on the polarisation, the reflectance runs from 38 to 42%, a contrast of 4 points.", "Between 0.5 and 5 eV, a small sphere of it in water absorbs with its most prominent peak at 0.82 eV, where its cross-section for each volume is 20 μm² per μm³ and ε is −3.1 + 2.9i for the polarisation that absorbs most. By 5 eV that cross-section has risen further, to 44. The sphere's plasmon needs ε₁ near −3.5 and a small ε₂.", "From 5.47 eV to 7.06 eV, ε₁ is negative for one polarisation and positive for another, and that is the widest of several such stretches. But to count as hyperbolic it has to be larger in size than ε₂ in both, and no such range is 0.05 eV wide. Within that stretch it comes nearest at 5.83 eV, where ε is −1.0 + 7.8i along b and 0.89 + 6.8i at 8° from c."]}, "run_times": {"this_property": ["r²SCAN single point with independent-particle optics (8 atoms, 384 k-points, 68 empty bands): 22 min on 16 vCPUs (AMD EPYC)."]}}